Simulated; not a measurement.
{"material": "amorphous SiO₂/largely crystalline HfO₂ with an oxide layer of 50% Cs and 50% Gd", "family": "dipole layers between amorphous silica and largely crystalline hafnia", "design": {"dopant": "Gd", "codopant": "Cs", "share": 50}, "added_cations_1e14_per_cm2": {"Cs": 3.63, "Gd": 3.63}, "method": "Learned potentials made this structure. NEP89 quenched the two films, and PET-MAD relaxed them, and then, with every mass set to 25 u, melted the middle of the stack at 5000 K, held it at 3200 K for 4.5 ps, cooled it to 1400 K in 9 ps and then to 100 K, and relaxed it. r²SCAN in VASP at 420 eV (PAW, Γ point, dipole correction) then relaxed it for up to 12 steps, towards 0.12 eV/Å. Atoms tagged 0 stayed where the potentials put them, and those tagged 2 moved as one body. A threshold shift is the vacuum step of a blank, which is the same stack with a layer of HfO₂, less this stack's. The learned potential is poor for open 4f shells, so it melted Y in place of Gd, and only the DFT relaxation tells the two apart. There Gd is trivalent, with its 4f electrons held in the core, so their levels are left out of the gap. Our DFT code has no PAW file of Eu, Gd or Yb with 4f in the core, so VASP calculated these cells. The undoped ones are our DFT code's.", "check_against_measurements": "This method missed its check: for six elements, differences between mean shifts were 0.32 V off, where 0.25 was allowed and predicting no change gives 0.44. That supports a large change's direction, and not its size. The other quantities are unchecked. No measured shift was compared for Cs. Measured with Gd alone, in other stacks: about −0.35 V from a cap of unknown dose, though +0.11 V without the gate's silicon overlayer (Caraveo-Frescas et al., Applied Physics Letters, 2012).", "limits": "There is no silicon channel, gate metal or fixed charge, and the layer was put at the interface by hand. The potentials have no explicit long-range electrostatics. PET-MAD's energies favour large dipoles more than r²SCAN's do, so it probably exaggerates differences between layers. The slab's free faces can set its gap. The melt's height is fixed by an assumed volume for each oxide, which the added thickness mostly repeats.", "note": "This is one small glass. Its step scatters from glass to glass by 0.6 to 1.2 V, depending on the layer, so only the mean of many is a prediction. A state's shares are of its weight inside VASP's PAW spheres, and another division would give other shares.", "zero_of_the_shifts": "The blank only adds HfO₂ to HfO₂, which should shift nothing, yet its vacuum step lies 0.26 ± 0.05 V from that of the stack with no layer, for an unknown cause. So the zero of these shifts is unsure by about that much, and those from the blank were mostly more negative than the measured ones.", "threshold_shift_of_all_cells_V": {"mean": -1.103, "standard_error": 0.09, "cells": 126, "mean_from_the_stack_with_no_layer": -0.842}, "r2SCAN": {"vacuum_step_hafnia_less_silica_eV": -0.562, "slab_gap_eV": 3.662, "highest_filled_state_shares": {"O": 0.96, "Si": 0.0, "Hf": 0.0, "Cs": 0.02, "Gd": 0.01}, "lowest_empty_state_shares": {"O": 0.14, "Si": 0.0, "Hf": 0.86, "Cs": 0.0, "Gd": 0.0}, "threshold_shift_V": -0.853, "largest_force_left_eV_per_angstrom": 0.418, "dopants": {"Cs": {"effective_coordination_number": 5.93, "oxygen_bond_angstrom": 3.196, "share_of_its_oxygens_on_Si": 0.72, "share_of_its_oxygens_on_Hf": 0.28}, "Gd": {"effective_coordination_number": 4.78, "oxygen_bond_angstrom": 2.236, "share_of_its_oxygens_on_Si": 0.35, "share_of_its_oxygens_on_Hf": 0.59}}, "Si_O_Si_bridges": 45, "oxygens_on_one_Si": 6, "O_O_bonds": 0}, "structure_from_the_learned_potentials": {"cell_angstrom": [10.5, 10.5, 30.0], "elements": "O O O O O Si Si O Si Si Si O Si Si O O O Si O Si Si O O Si Si Si O O O O O Si O O O O O O O O Si O O O Si O O O O O O O O Si O O O Si Si O Si Si Si O Si O Si O O O O O Hf O O O Hf O Hf O O O O O O O Hf O O O Hf Hf O O O O Hf O O O O O O Hf Hf O Hf O Hf O O Hf O O Hf Hf O O Hf O Hf O Hf O Hf O Hf O O Hf O Hf O O Hf O O O O O O O Hf Hf O Cs Cs Cs O O O Gd O O Cs O Gd Gd O Gd", "tags": "1010110000001111001011010011000100110011101000010101110010110100101101102112222212121122122122212121111111122221112221122112111222121212212112111111111111111111", "positions_angstrom": [[10.482, 8.122, 11.428], [6.463, 9.793, 5.309], [8.781, 6.433, 12.298], [7.145, 3.904, 5.69], [7.016, 4.564, 12.196], [9.291, 0.823, 9.036], [5.062, 9.721, 6.147], [4.737, 3.018, 6.233], [2.286, 0.317, 6.227], [1.471, 7.931, 7.496], [6.609, 5.971, 8.582], [3.157, 4.156, 7.963], [3.463, 6.217, 11.46], [9.597, 7.848, 12.81], [1.19, 8.196, 9.084], [5.401, 3.018, 13.496], [5.326, 6.929, 8.208], [5.747, 4.28, 6.425], [2.596, 7.05, 12.482], [3.699, 2.698, 7.423], [0.527, 9.067, 10.281], [5.317, 3.22, 10.772], [3.79, 0.089, 5.591], [5.481, 3.954, 12.225], [8.681, 3.822, 6.258], [6.807, 9.943, 8.576], [9.794, 10.014, 9.803], [4.003, 9.332, 10.228], [4.597, 8.189, 6.037], [6.177, 4.528, 7.976], [0.676, 4.201, 8.602], [4.085, 2.381, 10.17], [8.748, 3.639, 7.878], [8.982, 10.395, 5.37], [0.194, 7.536, 13.977], [7.031, 6.041, 10.126], [1.889, 9.407, 6.938], [8.011, 6.479, 7.862], [9.737, 2.188, 9.797], [7.641, 0.761, 9.064], [2.187, 4.354, 9.256], [4.516, 2.015, 8.642], [4.227, 5.004, 12.275], [9.978, 0.842, 7.586], [9.97, 1.032, 5.97], [5.452, 10.163, 7.686], [8.366, 7.775, 5.547], [2.601, 3.078, 10.191], [2.732, 6.909, 7.244], [1.603, 10.151, 10.884], [0.962, 0.732, 5.363], [3.388, 9.79, 12.8], [3.847, 1.176, 11.2], [3.156, 10.229, 11.252], [9.45, 2.54, 5.611], [2.49, 1.681, 7.1], [4.722, 6.979, 10.767], [7.912, 9.303, 5.888], [5.283, 8.479, 10.757], [6.526, 8.957, 9.822], [9.066, 6.73, 6.602], [8.025, 5.456, 11.27], [4.341, 6.862, 6.898], [4.889, 5.607, 5.993], [4.88, 9.343, 13.591], [9.337, 5.275, 5.92], [9.709, 3.705, 9.182], [5.73, 8.883, 12.257], [0.046, 7.358, 6.932], [2.517, 5.619, 10.207], [9.161, 4.594, 10.431], [7.828, 9.237, 7.522], [9.533, 9.333, 23.151], [1.0, 7.248, 19.689], [5.04, 2.132, 16.886], [0.146, 0.583, 22.871], [6.865, 7.583, 24.242], [5.713, 2.333, 24.681], [4.274, 2.331, 23.162], [2.905, 9.325, 24.624], [9.312, 9.266, 21.01], [0.461, 5.834, 24.687], [6.584, 5.847, 20.771], [5.714, 5.836, 24.681], [6.199, 4.159, 18.888], [9.252, 2.41, 21.044], [6.866, 4.084, 24.247], [2.904, 5.828, 24.635], [2.661, 0.086, 15.247], [0.147, 4.081, 22.874], [9.53, 2.333, 23.154], [2.705, 7.747, 20.548], [2.868, 0.582, 22.676], [5.394, 4.081, 22.865], [2.905, 2.324, 24.64], [4.058, 5.529, 17.344], [9.532, 5.833, 23.15], [6.764, 2.323, 20.573], [0.462, 2.33, 24.691], [9.522, 0.636, 19.12], [9.051, 4.061, 18.901], [1.504, 2.049, 20.525], [9.109, 7.574, 18.82], [5.341, 2.279, 18.804], [10.291, 5.8, 18.924], [6.613, 0.607, 18.776], [10.448, 9.117, 19.266], [5.395, 7.579, 22.856], [4.276, 5.829, 23.161], [2.871, 7.569, 22.675], [8.152, 2.337, 24.619], [7.8, 7.488, 20.481], [2.756, 3.411, 15.458], [3.681, 5.755, 20.785], [1.614, 7.578, 24.26], [1.612, 4.078, 24.267], [8.121, 4.083, 22.662], [3.835, 7.695, 18.992], [5.07, 5.916, 19.031], [8.121, 0.587, 22.662], [6.862, 0.584, 24.244], [9.191, 5.848, 20.917], [2.884, 0.6, 20.63], [8.152, 9.334, 24.612], [2.692, 3.838, 20.616], [4.082, 2.29, 21.043], [7.909, 0.609, 20.462], [2.869, 4.071, 22.683], [0.462, 9.331, 24.688], [4.278, 9.33, 23.153], [0.696, 9.569, 17.507], [1.614, 0.579, 24.262], [3.538, 3.527, 18.864], [0.149, 7.584, 22.866], [7.693, 4.127, 20.498], [5.714, 9.333, 24.674], [8.153, 5.837, 24.614], [3.775, 0.55, 18.823], [8.123, 7.581, 22.659], [4.054, 9.356, 21.055], [6.419, 7.396, 18.753], [5.392, 0.583, 22.86], [10.412, 2.536, 19.32], [2.48, 4.24, 17.176], [1.163, 2.494, 17.718], [0.896, 4.622, 13.385], [5.925, 5.807, 15.161], [8.32, 9.587, 16.035], [4.351, 8.168, 14.53], [0.974, 4.426, 19.862], [0.867, 5.44, 17.288], [2.112, 0.584, 17.183], [1.599, 9.579, 20.354], [8.613, 8.996, 13.228], [7.624, 0.932, 12.282], [5.573, 0.1, 14.256], [2.178, 8.463, 14.199], [5.359, 9.323, 19.138], [6.848, 9.309, 20.675], [4.267, 1.807, 14.932]]}, "structure_after_r2SCAN": {"cell_angstrom": [10.5, 10.5, 30.0], "elements": "O O O O O Si Si O Si Si Si O Si Si O O O Si O Si Si O O Si Si Si O O O O O Si O O O O O O O O Si O O O Si O O O O O O O O Si O O O Si Si O Si Si Si O Si O Si O O O O O Hf O O O Hf O Hf O O O O O O O Hf O O O Hf Hf O O O O Hf O O O O O O Hf Hf O Hf O Hf O O Hf O O Hf Hf O O Hf O Hf O Hf O Hf O Hf O O Hf O Hf O O Hf O O O O O O O Hf Hf O Cs Cs Cs O O O Gd O O Cs O Gd Gd O Gd", "tags": "1010110000001111001011010011000100110011101000010101110010110100101101102112222212121122122122212121111111122221112221122112111222121212212112111111111111111111", "positions_angstrom": [[10.319, 7.937, 11.32], [6.463, 9.793, 5.309], [8.629, 6.333, 12.336], [7.145, 3.904, 5.69], [6.953, 4.39, 12.186], [9.307, 0.802, 9.044], [5.062, 9.721, 6.147], [4.737, 3.018, 6.233], [2.286, 0.317, 6.227], [1.471, 7.931, 7.496], [6.609, 5.971, 8.582], [3.157, 4.156, 7.963], [3.485, 6.138, 11.416], [9.526, 7.705, 12.772], [1.192, 8.176, 9.079], [5.229, 2.902, 13.56], [5.326, 6.929, 8.208], [5.747, 4.28, 6.425], [2.574, 7.0, 12.364], [3.699, 2.698, 7.423], [0.469, 8.956, 10.3], [5.244, 3.065, 10.837], [3.79, 0.089, 5.591], [5.4, 3.818, 12.279], [8.681, 3.822, 6.258], [6.807, 9.943, 8.576], [9.813, 9.991, 9.803], [3.98, 9.221, 10.249], [4.597, 8.189, 6.037], [6.177, 4.528, 7.976], [0.676, 4.201, 8.602], [4.015, 2.274, 10.178], [8.748, 3.639, 7.878], [8.982, 10.395, 5.37], [0.153, 7.272, 13.859], [7.013, 5.967, 10.128], [1.889, 9.407, 6.938], [8.011, 6.479, 7.862], [9.767, 2.168, 9.791], [7.653, 0.752, 9.065], [2.181, 4.31, 9.245], [4.516, 2.015, 8.642], [4.199, 4.93, 12.271], [9.978, 0.842, 7.586], [9.97, 1.032, 5.97], [5.452, 10.163, 7.686], [8.366, 7.775, 5.547], [2.55, 3.009, 10.159], [2.732, 6.909, 7.244], [1.553, 9.948, 11.026], [0.962, 0.732, 5.363], [3.426, 9.648, 12.847], [3.709, 1.057, 11.178], [3.12, 10.068, 11.308], [9.45, 2.54, 5.611], [2.49, 1.681, 7.1], [4.761, 6.882, 10.742], [7.912, 9.303, 5.888], [5.293, 8.394, 10.74], [6.516, 8.937, 9.807], [9.066, 6.73, 6.602], [7.947, 5.335, 11.289], [4.341, 6.862, 6.898], [4.889, 5.607, 5.993], [4.9, 9.12, 13.597], [9.337, 5.275, 5.92], [9.709, 3.688, 9.183], [5.758, 8.763, 12.242], [0.046, 7.358, 6.932], [2.545, 5.567, 10.17], [9.134, 4.539, 10.447], [7.828, 9.237, 7.522], [8.958, 8.628, 22.994], [0.447, 6.572, 19.576], [4.686, 1.6, 16.817], [-0.43, -0.122, 22.715], [6.289, 6.877, 24.085], [5.138, 1.628, 24.524], [3.698, 1.626, 23.005], [2.33, 8.619, 24.467], [8.776, 8.58, 20.848], [-0.114, 5.128, 24.53], [6.036, 5.184, 20.671], [5.138, 5.131, 24.524], [5.637, 3.5, 18.83], [8.696, 1.717, 20.897], [6.29, 3.378, 24.09], [2.328, 5.122, 24.478], [2.395, -0.328, 15.214], [-0.429, 3.376, 22.718], [8.955, 1.628, 22.997], [2.154, 7.068, 20.411], [2.292, -0.124, 22.519], [4.818, 3.376, 22.708], [2.329, 1.618, 24.483], [3.506, 4.876, 17.278], [8.956, 5.128, 22.993], [6.224, 1.637, 20.449], [-0.114, 1.625, 24.534], [8.995, -0.042, 18.987], [8.491, 3.395, 18.783], [0.972, 1.335, 20.307], [8.578, 6.902, 18.674], [4.823, 1.612, 18.746], [9.731, 5.133, 18.816], [6.118, -0.045, 18.647], [9.926, 8.435, 19.116], [4.819, 6.874, 22.699], [3.701, 5.124, 23.004], [2.296, 6.864, 22.519], [7.577, 1.632, 24.462], [7.26, 6.806, 20.338], [2.262, 2.869, 15.389], [3.12, 5.048, 20.654], [1.038, 6.873, 24.104], [1.036, 3.373, 24.11], [7.546, 3.378, 22.505], [3.287, 6.997, 18.872], [4.515, 5.238, 18.967], [7.546, -0.118, 22.505], [6.286, -0.122, 24.088], [8.635, 5.158, 20.776], [2.353, -0.105, 20.496], [7.577, 8.628, 24.455], [2.132, 3.13, 20.468], [3.522, 1.597, 20.9], [7.381, -0.085, 20.317], [2.293, 3.366, 22.526], [-0.113, 8.626, 24.531], [3.703, 8.624, 22.996], [0.238, 8.976, 17.405], [1.038, -0.126, 24.106], [2.962, 2.804, 18.714], [-0.426, 6.878, 22.71], [7.135, 3.453, 20.378], [5.138, 8.628, 24.518], [7.578, 5.132, 24.457], [3.289, -0.075, 18.707], [7.548, 6.876, 22.502], [3.512, 8.669, 20.898], [5.897, 6.661, 18.61], [4.816, -0.122, 22.703], [9.845, 1.872, 19.188], [1.905, 3.653, 17.099], [0.524, 1.925, 17.549], [0.778, 4.418, 13.27], [5.81, 5.373, 15.456], [7.887, 9.396, 16.022], [4.417, 7.896, 14.503], [0.431, 3.742, 19.713], [0.283, 4.831, 17.17], [1.615, 0.089, 17.122], [1.078, 8.893, 20.183], [8.656, 8.93, 13.235], [7.595, 0.836, 12.352], [5.541, -0.127, 14.323], [2.148, 8.162, 14.21], [4.84, 8.633, 18.917], [6.311, 8.613, 20.503], [3.978, 1.469, 14.846]]}, "run_times": ["melt and quench of 2 cells with the learned potential PET-MAD, 64 runs (160 atoms): 2,176 to 5,678 s each on 4 vCPUs (AMD EPYC, Intel Xeon).", "r²SCAN relaxation in VASP, 126 runs (160 atoms): 1,190 to 7,216 s each on 16 vCPUs (AMD EPYC, Intel Xeon).", "HSE06 single point in VASP, 4 runs (160 atoms): 1,273 to 1,780 s each on 16 vCPUs (AMD EPYC, Intel Xeon)."]}